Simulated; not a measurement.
{"formula": "Zn2Sn3O8", "space_group": "P6_3mc", "property": "second-order optical susceptibility", "method": {"name": "r²SCAN perturbation theory to third order, for the electrons at low frequency with the ions held", "program": "The DFT code, with our own scripts for the figures over directions", "known_error": "In our tests on 17 crystals with gaps over 1.5 eV in r²SCAN, a main entry was typically 15% from the one measured with infrared light and at worst 3 times it, in NaNO₂, and small entries were far rougher."}, "notes": ["The response has local fields but no excitons, and keeps r²SCAN's own gap, which is about 2.1 eV on its k-mesh, though a mesh can miss the band edges.", "d is half of χ⁽²⁾, in Voigt's notation with x along a and z along c. Symmetry, and Kleinman's at low frequency, gives the entries that aren't listed, and all change sign in the inverted crystal.", "A powder's d is Kurtz and Perry's root mean square over orientations, which ignores phase matching. The largest d is a size, without its sign.", "Miller's ratio is the powder's d over the cube of the mean linear susceptibility.", "r²SCAN can make the gap of an oxide of Zn far too narrow and the electrons' response too large, as in our tests it made ZnO's d₃₃ three times what Zu et al. (arXiv:2304.14532) measured.", "Where a cation has a lone pair, as Pb, Bi and Sn can, r²SCAN can greatly overstate the polar distortion, as it did in PbTiO₃ and Sn₂P₂S₆.", "The values leave out spin–orbit coupling.", "The remaining notes are on the crystal's structure and ground state.", "The gap of an oxide of Zn, Cd, In or tetravalent Sn in r²SCAN is often half the real one."], "caution": "The crystal's structure or ground state is in some doubt; see the notes after the results.", "values": {"powder_d_pm_per_V": 0.98, "largest_d_with_pump_and_harmonic_polarised_alike_pm_per_V": 1.03, "light_polarised_for_that_d": "at θ = 61° from z, at any φ", "d_pm_per_V": {"d31": 1.03, "d33": -1.03}, "refractive_indices_for_light_polarised": {"across c": 2.052, "along c": 1.895}, "miller_ratio_pm_per_V": 0.036}, "structure": {"cell": {"a": 6.249, "c": 9.31}, "sites": [["Zn", "2b", "1/3", "2/3", 0], ["Zn", "2b", "1/3", "2/3", 0.3648], ["Sn", "6c", 0.1641, 0.8359, 0.6609], ["O", "2a", 0, 0, 0.0473], ["O", "2b", "1/3", "2/3", 0.7789], ["O", "6c", 0.1661, 0.8339, 0.267], ["O", "6c", 0.484, 0.516, 0.5357]], "relaxed_in": "r²SCAN", "starting_structure": "a calculated one from the Materials Project"}, "ground_state": {"method": "r²SCAN", "program": "dft", "energy_above_hull_meV_per_atom": 84, "magnetic_order": "none"}, "notes_on_the_results": {"notes": ["The remaining notes are on the crystal's structure and ground state.", "Learned potentials relaxed some other structures of this formula and put them higher, and DFT didn't calculate them, so one may still be lower."]}, "run_times": {"this_property": ["r²SCAN DFPT Raman tensors and χ⁽²⁾ with their ground state (26 atoms, 48 k-points, 100-point k-mesh for the density and further k-points of its own for the field's response): 7.5 min on 16 vCPUs (Intel Xeon)."]}}